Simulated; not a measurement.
{"formula": "Pt5Cu", "space_group": "C2/m", "property": "relaxed structure and formation energy", "method": {"name": "r²SCAN", "program": "dft", "known_error": "On alloys and other crystals with few anions or none in our tests, it missed measured formation enthalpies by 0.05 eV per atom and volumes by 1.5% on average. Its competing phases and elements may have used any of our builds. Put on one zero, their energies agreed within 0.13 meV per atom in nine of ten, but about one magnetic run in fifty ended in another state."}, "notes": ["A learned potential took the relaxation's first steps, and DFT finished it. No distortion of lower symmetry was looked for, except any that an order of spins or orbitals brings, so the crystal may be unstable against one.", "The values with spin–orbit coupling rest on a further run, with no atom moved. All the others leave it out.", "The hull is built from a list of measured and predicted phases of these elements, in the same method. Most of those were relaxed by a learned potential and then loosely by DFT, which in a few left the potential's cell as it was.", "In our tests the cohesive energies of 22 transition metals missed by 0.4 eV per atom on average, and a compound carries its elements' errors in proportion.", "The states at the Fermi level are averaged over about 0.1 eV.", "A label such as Pt1 counts that element's sites, in the structure's order.", "The formation energy is relative to fcc Pt and fcc Cu."], "values": {"formation_energy_eV_per_atom": -0.079, "energy_above_hull_meV_per_atom": 23, "cohesive_energy_eV_per_atom": 5.46, "band_gap_eV": 0.0, "states_at_fermi_level_per_eV_per_atom": 1.13, "unenhanced_sommerfeld_coefficient_mJ_per_K2_per_mol_of_atoms": 2.66, "density_g_per_cm3": 19.5, "volume_Å3_per_atom": 14.74, "magnetic_order": "none", "formation_energy_with_spin_orbit_eV_per_atom": -0.076, "band_gap_with_spin_orbit_eV": 0.0, "states_at_fermi_level_with_spin_orbit_per_eV_per_atom": 1.08, "dimensions_of_bonding": 3, "is_polar": false, "nearest_neighbours_Å": {"Pt–Cu": 2.7, "Pt–Pt": 2.71}, "neighbours": {"Pt1": "10 Pt (4 at 2.72 and 6 at 2.75 Å) and 2 Cu at 2.75 Å [cuboctahedron]", "Pt2": "10 Pt at 2.71 to 2.80 Å and 2 Cu at 2.74 Å [cuboctahedron]", "Pt3": "2 Cu at 2.70 Å and 10 Pt at 2.71 to 2.88 Å [cuboctahedron]", "Cu": "10 Pt (4 at 2.70, 4 at 2.74 and 2 at 2.75 Å) and 2 Cu at 2.75 Å [cuboctahedron]"}, "lowest_mixture_of_other_formulas": [{"formula": "Pt7Cu", "space_group": "Fm-3m", "share_of_atoms": 0.667, "formation_energy_eV_per_atom": -0.082, "structure_is_from": "the Materials Project"}, {"formula": "Pt3Cu", "space_group": "Cmmm", "share_of_atoms": 0.333, "formation_energy_eV_per_atom": -0.141, "structure_is_from": "Alexandria"}], "energy_above_that_mixture_meV_per_atom": 23}, "structure": {"cell": {"a": 12.004, "b": 2.754, "c": 5.492, "beta": 103.05}, "sites": [["Pt", "2a", 0, 0, 0], ["Pt", "4i", 0.3345, 0, 0.6654], ["Pt", "4i", 0.3392, 0, 0.174], ["Cu", "2c", 0, 0, 0.5]], "relaxed_in": "r²SCAN", "before_relaxation": {"source": "a calculated one from the Alexandria database", "space_group": "C2/m", "cell": {"a": 12.046, "b": 2.767, "c": 5.611, "beta": 103.26}, "sites": [["Pt", "2a", 0, 0, 0], ["Pt", "4i", 0.335, 0, 0.6648], ["Pt", "4i", 0.3384, 0, 0.1736], ["Cu", "2c", 0, 0, 0.5]]}}, "notes_on_the_results": {"notes": ["Another structure of this formula, one from Alexandria in space group Cmmm, lies 17 meV per atom below the crystal. That structure has a formation energy of −0.096 eV per atom and 14.7 Å³ per atom, and is listed with 6 atoms in its primitive cell. On its own mesh of k-points, that structure's gap is zero in r²SCAN.", "No lower state came from starting with parallel or opposed spins."]}, "run_times": {"relaxation_and_ground_state": ["The learned potential PET-MAD, first guess at the structure, which DFT may not use (6 atoms): 14 s on 4 vCPUs (AMD EPYC).", "r²SCAN single point, 11 runs (6 atoms): from 9 s (405 k-points, light settings) to 33 s (405 k-points, spin-polarised, light settings) on 4 vCPUs, summing to 3.6 min.", "r²SCAN relaxation, 2 runs (6 atoms): 10 s (972 k-points, 4 steps) and 13 s (450 k-points, 5 steps) on 16 vCPUs.", "r²SCAN single point with band energies (6 atoms, 600 k-points, bands at 614 k-points): 23 s on 16 vCPUs (Intel Xeon).", "r²SCAN single point with density of states (6 atoms, 270 k-points, 2,160-point k-mesh for the density of states): 8 s on 16 vCPUs (AMD EPYC).", "r²SCAN+SOC single point with density of states (6 atoms, 270 k-points, 2,160-point k-mesh for the density of states): 29 s on 16 vCPUs (AMD EPYC).", "Together these used 38 vCPU-minutes."]}}